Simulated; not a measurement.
{"formula": "Hf3BSe3", "space_group": "P2_1/m", "property": "relaxed structure and formation energy", "method": {"name": "r²SCAN", "program": "dft", "known_error": "On compounds other than oxides and halides in our tests, it missed measured formation enthalpies by 0.06 eV per atom and volumes by 1.6% on average. Its competing phases and elements may have used any of our builds. Put on one zero, their energies agreed within 0.13 meV per atom in nine of ten, but about one magnetic run in fifty ended in another state."}, "notes": ["A learned potential took the relaxation's first steps, and DFT finished it. No distortion of lower symmetry was looked for, except any that an order of spins or orbitals brings, so the crystal may be unstable against one.", "The values with spin–orbit coupling rest on a further run, with no atom moved. All the others leave it out.", "The hull is built from a list of measured and predicted phases of these elements, in the same method. Most of those were relaxed by a learned potential and then loosely by DFT, which in a few left the potential's cell as it was.", "In our tests the cohesive energies of 22 transition metals missed by 0.4 eV per atom on average, and a compound carries its elements' errors in proportion.", "The states at the Fermi level are averaged over about 0.1 eV.", "A label such as Hf1 counts that element's sites, in the structure's order."], "structure": {"cell": {"a": 7.498, "b": 3.61, "c": 10.407, "beta": 90.61}, "sites": [["Hf", "2e", 0.1007, 0.25, 0.389], ["Hf", "2e", 0.121, 0.25, 0.849], ["Hf", "2e", 0.6707, 0.25, 0.3775], ["B", "2e", 0.1196, 0.25, 0.6223], ["Se", "2e", 0.1369, 0.25, 0.1255], ["Se", "2e", 0.6195, 0.25, 0.6315], ["Se", "2e", 0.6257, 0.25, 0.1259]], "relaxed_in": "r²SCAN", "before_relaxation": {"source": "a calculated one from the Alexandria database", "space_group": "P2_1/m", "cell": {"a": 7.516, "b": 3.608, "c": 10.432, "beta": 90.34}, "sites": [["Hf", "2e", 0.1011, 0.25, 0.3886], ["Hf", "2e", 0.1194, 0.25, 0.8479], ["Hf", "2e", 0.6705, 0.25, 0.3785], ["B", "2e", 0.1191, 0.25, 0.6215], ["Se", "2e", 0.1403, 0.25, 0.1247], ["Se", "2e", 0.6189, 0.25, 0.6339], ["Se", "2e", 0.6256, 0.25, 0.1261]]}}, "values": {"formation_energy_eV_per_atom": -1.341, "energy_above_hull_meV_per_atom": 3, "cohesive_energy_eV_per_atom": 6.04, "band_gap_eV": 0.0, "states_at_fermi_level_per_eV_per_atom": 0.21, "unenhanced_sommerfeld_coefficient_mJ_per_K2_per_mol_of_atoms": 0.5, "density_g_per_cm3": 9.23, "volume_Å3_per_atom": 20.12, "magnetic_order": "none", "formation_energy_with_spin_orbit_eV_per_atom": -1.339, "band_gap_with_spin_orbit_eV": 0.0, "states_at_fermi_level_with_spin_orbit_per_eV_per_atom": 0.22, "dimensions_of_bonding": 3, "is_polar": false, "nearest_neighbours_Å": {"Hf–B": 2.36, "Hf–Se": 2.63}, "neighbours": {"Hf1": "3 B (1 at 2.43 and 2 at 2.45 Å), 3 Se (1 at 2.76 and 2 at 2.78 Å) and 3 Hf (1 at 3.22 and 2 at 3.31 Å) [HfB₃Se₃ octahedron, angles 81 to 95°]", "Hf2": "1 B at 2.36 Å, 5 Se (2 at 2.63, 2 at 2.66 and 1 at 2.88 Å) and 2 Hf at 3.37 Å [HfBSe₅ octahedron, angles 83 to 96°]", "Hf3": "2 B at 2.39 Å (98° apart), 4 Se (1 at 2.64, 1 at 2.68 and 2 at 2.83 Å) and 5 Hf (1 at 3.22, 2 at 3.37 and 2 at 3.47 Å) [HfB₂Se₄ octahedron, angles 79 to 98°]", "B": "6 Hf at 2.36 to 2.45 Å", "Se1": "4 Hf (2 at 2.66, 1 at 2.76 and 1 at 2.88 Å)", "Se2": "5 Hf (1 at 2.68, 2 at 2.78 and 2 at 2.83 Å)", "Se3": "3 Hf (2 at 2.63 and 1 at 2.64 Å)"}, "lowest_mixture_of_other_formulas": [{"formula": "Hf2BSe", "space_group": "P6_3/mmc", "share_of_atoms": 0.571, "formation_energy_eV_per_atom": -1.186, "structure_is_from": "our own calculations"}, {"formula": "HfSe2", "space_group": "P-3m1", "share_of_atoms": 0.429, "formation_energy_eV_per_atom": -1.554, "structure_is_from": "the Materials Project"}], "energy_above_that_mixture_meV_per_atom": 3}, "notes_on_the_results": {"notes": ["Through its 3 Se, Hf1 shares an edge with 1 Hf, and corners with 9 Hf (Hf–Se–Hf 79 to 174°). Through its 5 Se, Hf2 shares edges with 4 Hf, and corners with 5 Hf (Hf–Se–Hf 79 to 172°). Through its 4 Se, Hf3 shares edges with 3 Hf, and corners with 8 Hf (Hf–Se–Hf 79 to 174°). That count leaves out B.", "The formation energy is relative to hcp Hf, α-rhombohedral B and trigonal Se.", "Another structure of this formula, one built by analogy with a form of Hf₃PSe₃, in space group I4_132, lies 1 meV per atom below the crystal, which counts as a tie, and its volume is about 2% smaller.", "The relaxed crystal is itself among the listed phases, one from Alexandria.", "No lower state came from starting with parallel spins.", "Its electrons could fill whole bands, but these overlap the next by at least 1.56 eV."]}, "run_times": {"relaxation_and_ground_state": ["The learned potential PET-MAD, first guess at the structure, which DFT may not use (14 atoms): 13 s on 4 vCPUs (AMD EPYC).", "r²SCAN single point, 4 runs (14 atoms): from 21 s (30 k-points, spin-polarised) to 45 s (120 k-points, spin-polarised, light settings) on 4 vCPUs, summing to 1.9 min.", "r²SCAN single point (14 atoms, 330 k-points): 19 s on 16 vCPUs (AMD EPYC).", "r²SCAN relaxation (14 atoms, 144 k-points, 6 steps): 4 s on one H100 GPU.", "r²SCAN single point with band energies (14 atoms, 162 k-points, bands at 241 k-points): 3 s on one H100 GPU.", "r²SCAN single point with density of states (14 atoms, 72 k-points, 576-point k-mesh for the density of states): 13 s on 16 vCPUs (AMD EPYC).", "r²SCAN+SOC single point with density of states (14 atoms, 72 k-points, 576-point k-mesh for the density of states): 58 s on 16 vCPUs (AMD EPYC).", "Together these used 33 vCPU-minutes and 8 s of an H100."]}}